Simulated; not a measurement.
{"formula": "CoPSe", "space_group": "Pbca", "property": "point defect", "of": {"defect": "As on Se's site"}, "method": {"name": "HSE06 supercell at one k-point, with the atoms held where r²SCAN left them after a search in PBEsol, and corrected for its size", "program": "VASP 6.6.1, with our DFT code for the band gap and the permittivities, and pydefect 0.10.1 for the correction"}, "notes": ["Charges from +1 to −1 were calculated, in a supercell of 96 atoms whose images lie 11.3 Å apart. There, at one mean-value k-point, away from Γ, VASP relaxed eight defect structures with PBEsol, and then, with r²SCAN, the best at each charge that the defect held. A relaxation stops, often at its first step in the second functional, once it is predicted to gain under 4 meV more in the first or 8 meV in the second, and that gain is counted. One that runs out of steps may have up to 50 meV left. The size correction (after Kumagai and Oba) uses a static permittivity of 22 to 23 by axis.", "This method can miss carriers that trap themselves on low-spin Co in its oxides, so it may miss one on Co here, and a shallow level may in truth be deep.", "Only the nearest neighbours are listed, so longer bonds may be left out.", "A shallow level's depth isn't the hybrid's own, since the model takes its mass and permittivity from the study in r²SCAN. HSE06 may make the gap of a non-magnetic compound of Co far too wide, as it does pyrite's by over 1 eV, so levels may lie nearer one edge or both than is given."], "caution": "Some of these results are doubtful; see the notes after them.", "values": {"host_band_gap_eV": 1.47, "stable_charges": [0, -1], "transition_levels": [{"charges": "0/-1", "above_valence_band_eV": 0.01, "below_conduction_band_eV": 1.45, "kind": "shallow acceptor"}]}, "structure": {"cell": {"a": 5.577, "b": 5.659, "c": 11.191}, "sites": [["Co", "8c", 0.0135, 0.1787, 0.1198], ["P", "8c", 0.1264, 0.6807, 0.5648], ["Se", "8c", 0.1184, 0.0703, 0.3237]], "relaxed_in": "r²SCAN", "starting_structure": "a calculated one from the Materials Project"}, "ground_state": {"method": "r²SCAN", "program": "our DFT code", "energy_above_hull_meV_per_atom": 0, "magnetic_order": "none"}, "notes_on_the_results": {"notes": ["VASP then ran HSE06 on two of the defect's structures and on the perfect cell, with the atoms held. Those are the states that were stable in r²SCAN or might become so, and the hybrid hasn't tested any other charge. The valence-band top is the perfect cell's highest level, moved by r²SCAN's step from its k-point to the true top, and the gap of 1.5 eV is HSE06's by our DFT code.", "As the Fermi level rises through the gap, the defect's charge goes from 0 to −1. (0/−1) is shallow: no deeper state of its hole was found, and a hydrogen-like model with a calculated band mass of 0.54 free-electron masses binds it by roughly 0.015 eV. No positive state was found to be stable in the gap.", "Counting from the valence-band top, the study from r²SCAN's energies, in the same gap, has (0/−1) shallow, about 0.015 eV from the valence-band top by a hydrogen-like model.", "At a charge of −1, it has 1 P at 2.31 Å and 3 Co at 2.38 to 2.43 Å, where Se had 1 P at 2.33 Å and 3 Co at 2.37 to 2.43 Å.", "In HSE06 some of the charge is in a band at a charge of 0, so that state is left out.", "These further numbers aren't settled. A state at a charge of 0 isn't counted, since some of the charge is in a band. If it is counted, then by HSE06's own states, at 0 and −1, (0/−1) lies 0.15 eV above the valence-band top. The energy of so spread a hole depends on the cell. At its one k-point, the perfect crystal's highest filled level lies 0.14 eV below the valence-band top, and the hole gains up to 0.09 eV by exchange with itself.", "The remaining notes are on the crystal's structure and ground state.", "At its size, the gap in r²SCAN is typically 20 to 40% too narrow, by our tests, and can be under half the real one."], "on_the_method": {"known_error": "Only two deep acceptors' levels were checked, which were 0.06 and 0.13 eV deeper than measured."}}, "run_times": {"this_property": ["Our DFT code, r²SCAN single point (24 atoms, 24 k-points): 16 s on 4 vCPUs (Intel Xeon).", "Our DFT code, HSE06 single point with band energies (24 atoms, 75 k-points, bands at 6 k-points): 9.3 min on 32 vCPUs (Intel Xeon).", "Our DFT code, r²SCAN single point with band energies (24 atoms, 64 k-points, bands at 4 k-points): 47 s on 4 vCPUs (Intel Xeon).", "Our DFT code, r²SCAN DFPT Γ-point phonons, permittivity and Born charges with their ground state (24 atoms, 64 k-points, further k-points of its own for the field's response): 4.0 min on 16 vCPUs (Intel Xeon).", "pydefect, finite-size charge corrections, 8 runs: 2 to 3 s each on 4 vCPUs (AMD EPYC), summing to 18 s.", "Its runs, timed or not, include those on the perfect crystal, and the semilocal search for the defect's structures."]}}